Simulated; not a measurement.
{"formula": "BaCr(AsO4)2", "space_group": "C2/m", "property": "infrared spectrum", "method": {"name": "r²SCAN+U (U = 1 eV on Cr), from the harmonic vibrations at Γ and the Born charges, with those charges from Berry phases, and with the electronic permittivity in HSE06", "program": "dft", "known_error": "In our tests of r²SCAN on 200 measured infrared and Raman lines of 41 crystals, half of the frequencies were within 1.6% and nine in ten within 7%, soft ones worst, but no intensity was compared with a measurement; none of those tests was on a magnet."}, "notes": ["In our tests HSE06's electronic permittivity was 5% below the measured one in MnO, and 7 to 25% below PBEsol+U's in four oxides.", "By symmetry, the optical modes are 9Ag + 6Bg, seen in Raman spectra alone; and 7Au + 11Bu, seen in infrared spectra alone.", "Only a few kinds of bond are examined in naming a mode's motion, so it may also stretch others.", "The magnetic order has less symmetry than the atoms, and the modes are averaged over its domains, so any splitting that it causes is left out.", "The lines are at their harmonic, transverse frequencies. Stability away from Γ wasn't calculated. Intensities are areas, averaged over directions and for a mole of the formula as it's written. A relative one has the largest as 100, and is null where symmetry forbids the line. Brackets give the direction of the field that is absorbed. Only the main shares of the kinetic energy are given.", "The remaining notes are on the crystal's structure and ground state.", "r²SCAN+U can choose the wrong magnetic order, or give one to a crystal that really has none."], "caution": "Some of these results are doubtful; see the notes after them.", "values": {"infrared_active_lines": 18, "strongest_line_cm-1": 737, "its_intensity_km_per_mol": 2877, "total_intensity_km_per_mol": 11603, "highest_polar_longitudinal_frequency_cm-1": 920, "lines": [{"frequency_cm-1": 65, "symmetry": "Au (∥ b)", "relative_intensity": 4, "raman_active": false, "kinetic_energy": "Ba 64%, O 23%"}, {"frequency_cm-1": 77, "symmetry": "Bu (⊥ b)", "relative_intensity": 0, "raman_active": false, "kinetic_energy": "Ba 69%"}, {"frequency_cm-1": 108, "symmetry": "Bg", "relative_intensity": null, "raman_active": true, "kinetic_energy": "O 95%"}, {"frequency_cm-1": 136, "symmetry": "Bu (⊥ b)", "relative_intensity": 6, "raman_active": false, "kinetic_energy": "Ba 68%, O 15%"}, {"frequency_cm-1": 140, "symmetry": "Ag", "relative_intensity": null, "raman_active": true, "kinetic_energy": "As 58%, O 42%"}, {"frequency_cm-1": 144, "symmetry": "Au (∥ b)", "relative_intensity": 3, "raman_active": false, "kinetic_energy": "O 81%"}, {"frequency_cm-1": 153, "symmetry": "Bg", "relative_intensity": null, "raman_active": true, "kinetic_energy": "O 55%, As 45%"}, {"frequency_cm-1": 194, "symmetry": "Ag", "relative_intensity": null, "raman_active": true, "kinetic_energy": "As 56%, O 44%"}, {"frequency_cm-1": 210, "symmetry": "Bg", "relative_intensity": null, "raman_active": true, "kinetic_energy": "O 95%"}, {"frequency_cm-1": 213, "symmetry": "Bu (⊥ b)", "relative_intensity": 6, "raman_active": false, "kinetic_energy": "O 83%"}, {"frequency_cm-1": 250, "symmetry": "Au (∥ b)", "relative_intensity": 0, "raman_active": false, "kinetic_energy": "O 100%"}, {"frequency_cm-1": 286, "symmetry": "Bu (⊥ b)", "relative_intensity": 27, "raman_active": false, "kinetic_energy": "Cr 59%, O 21%, As 20%"}, {"frequency_cm-1": 306, "symmetry": "Au (∥ b)", "relative_intensity": 47, "raman_active": false, "kinetic_energy": "O 66%, Cr 27%"}, {"frequency_cm-1": 310, "symmetry": "Ag", "relative_intensity": null, "raman_active": true, "kinetic_energy": "O 78%, As 22%"}, {"frequency_cm-1": 332, "symmetry": "Bu (⊥ b)", "relative_intensity": 10, "raman_active": false, "kinetic_energy": "O 85%"}, {"frequency_cm-1": 354, "symmetry": "Bu (⊥ b)", "relative_intensity": 11, "raman_active": false, "kinetic_energy": "O 57%, As 26%, Cr 17%"}, {"frequency_cm-1": 358, "symmetry": "Au (∥ b)", "relative_intensity": 0, "raman_active": false, "kinetic_energy": "O 48%, Cr 30%, As 21%"}, {"frequency_cm-1": 368, "symmetry": "Ag", "relative_intensity": null, "raman_active": true, "kinetic_energy": "O 84%, As 16%"}, {"frequency_cm-1": 386, "symmetry": "Bg", "relative_intensity": null, "raman_active": true, "kinetic_energy": "O 73%, As 27%"}, {"frequency_cm-1": 419, "symmetry": "Ag", "relative_intensity": null, "raman_active": true, "kinetic_energy": "O 95%"}, {"frequency_cm-1": 423, "symmetry": "Bg", "relative_intensity": null, "raman_active": true, "kinetic_energy": "O 100%"}, {"frequency_cm-1": 454, "symmetry": "Au (∥ b)", "relative_intensity": 3, "raman_active": false, "kinetic_energy": "O 70%, Cr 16%"}, {"frequency_cm-1": 481, "symmetry": "Bu (⊥ b)", "relative_intensity": 33, "raman_active": false, "kinetic_energy": "Cr 51%, O 47%"}, {"frequency_cm-1": 534, "symmetry": "Ag", "relative_intensity": null, "raman_active": true, "kinetic_energy": "O 90%"}, {"frequency_cm-1": 553, "symmetry": "Bu (⊥ b)", "relative_intensity": 26, "raman_active": false, "kinetic_energy": "O 61%, Cr 25%"}, {"frequency_cm-1": 721, "symmetry": "Bg", "relative_intensity": null, "raman_active": true, "kinetic_energy": "O 83%, As 17%", "motion": "stretches As–O"}, {"frequency_cm-1": 737, "symmetry": "Bu (⊥ b)", "relative_intensity": 100, "raman_active": false, "kinetic_energy": "O 88%", "motion": "stretches As–O"}, {"frequency_cm-1": 751, "symmetry": "Au (∥ b)", "relative_intensity": 81, "raman_active": false, "kinetic_energy": "O 84%, As 16%", "motion": "stretches As–O"}, {"frequency_cm-1": 771, "symmetry": "Ag", "relative_intensity": null, "raman_active": true, "kinetic_energy": "O 89%", "motion": "stretches As–O"}, {"frequency_cm-1": 831, "symmetry": "Bu (⊥ b)", "relative_intensity": 40, "raman_active": false, "kinetic_energy": "O 85%", "motion": "stretches As–O"}, {"frequency_cm-1": 871, "symmetry": "Bu (⊥ b)", "relative_intensity": 5, "raman_active": false, "kinetic_energy": "O 92%", "motion": "stretches As–O"}, {"frequency_cm-1": 874, "symmetry": "Ag", "relative_intensity": null, "raman_active": true, "kinetic_energy": "O 99%", "motion": "stretches As–O"}, {"frequency_cm-1": 908, "symmetry": "Ag", "relative_intensity": null, "raman_active": true, "kinetic_energy": "O 80%, As 20%", "motion": "stretches As–O"}]}, "structure": {"cell": {"a": 8.072, "b": 5.394, "c": 7.823, "beta": 95.4}, "sites": [["Ba", "2a", 0, 0, 0], ["Cr", "2c", 0, 0, 0.5], ["As", "4i", 0.3756, 0, 0.6987], ["O", "4i", 0.229, 0, 0.5268], ["O", "4i", 0.3147, 0, 0.8955], ["O", "8j", 0.0041, 0.2442, 0.3183]], "relaxed_in": "r²SCAN+U (U = 1 eV on Cr)", "starting_structure": "a calculated one, made by putting other elements into a structure from the Materials Project or the Crystallography Open Database and relaxing it with the learned potential PET-OMat"}, "ground_state": {"method": "r²SCAN+U", "program": "dft", "energy_above_hull_meV_per_atom": 28, "magnetic_order": "antiferromagnetic"}, "notes_on_the_results": {"notes": ["The second strongest line, at 751 cm⁻¹, is 81% as strong as the strongest, so a small error could make them change places.", "The Born charges, as means over directions and each element's atoms, are 2.82 for Ba, 5.10 for Cr, 4.24 for As and −2.05 for O. A line's dipole needn't follow from the mean Born charges, since their principal values run from 2.41 to 3.63 for Ba, from 3.40 to 6.67 for Cr, from 3.16 to 4.88 for As and from −4.66 to −0.87 for O.", "The remaining notes are on the crystal's structure and ground state.", "In our tests on oxides of tetravalent or pentavalent Cr, so narrow a gap in r²SCAN with a U was typically a quarter of HSE06's. So it may be several times too narrow, though the only one that we could set against measurement was too wide."]}, "run_times": {"this_property": ["r²SCAN+U finite-difference Γ-point phonons with their ground state (24 atoms, 112 k-points, spin-polarised): 27 min on 16 vCPUs (AMD EPYC).", "r²SCAN+U single point with Berry-phase polarisation, 37 runs (24 atoms, 160 k-points, spin-polarised): 42 s to 2.5 min each on 16 vCPUs, summing to 56 min.", "HSE06 single point (24 atoms, 36 k-points, spin-polarised): 18 min on 16 vCPUs (AMD EPYC).", "HSE06 DFPT permittivity and Born charges with their ground state (24 atoms, 36 k-points, further k-points of its own for the field's response, spin-polarised): 11 min on 32 vCPUs (AMD EPYC).", "Together these used 33 vCPU-hours."]}}